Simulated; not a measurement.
{"formula": "Mg2IrAg", "space_group": "P4/mmm", "property": "Mössbauer parameters", "of": {"nucleus": "193Ir"}, "method": {"name": "r²SCAN", "program": "dft", "known_error": "These runs use's own PAW data, which differ from the ground state's."}, "notes": ["Spin–orbit coupling is left out, which can move the gradients at and beside Ir. In our tests it moved some heavy elements' by next to nothing, and Bi's in Bi₂Se₃ by over half."], "values": {"sites": {"Ir": {"isomer_shift_mm_per_s": -0.27, "quadrupole_splitting_mm_per_s": -2.62, "Vzz_1e21_V_per_m2": -17.0, "asymmetry": 0, "Vzz_axis": "along c"}}}, "structure": {"cell": {"a": 4.484, "c": 3.176}, "sites": [["Mg", "2e", 0, 0.5, 0.5], ["Ir", "1a", 0, 0, 0], ["Ag", "1c", 0.5, 0.5, 0]], "relaxed_in": "r²SCAN", "starting_structure": "a calculated one from the Open Quantum Materials Database"}, "ground_state": {"method": "r²SCAN", "program": "dft", "energy_above_hull_meV_per_atom": 13, "magnetic_order": "none"}, "notes_on_the_results": {"notes": ["The parameters are for atoms at rest. Velocities are for the γ ray of 73 keV. The splitting has the sign of eQVzz, for the ground level's tabulated quadrupole moment Q of +751 mb (Stone, IAEA, INDC(NDS)-0833, 2021).", "By Löwdin's projections in the DFT code, Ir's d orbitals hold 8.68 electrons, and dxy + dx²−y² − (dxz + dyz)/2 − dz² is +0.08, with z along the axis of Vzz. These counts move charge from anions to cations, so they compare only between sites with like neighbours, and to about 0.03 electron. A positive imbalance makes Vzz more positive, but uneven p orbitals, which aren't counted, often outweigh it.", "The isomer shift is against Ir metal, from the density at the nucleus by a straight line that is fitted to the measured shifts of 7 sites. So few sites make the known error itself unsure, and five of them are complex ions, which we calculated in salts of our own choice.", "The remaining notes are on the crystal's structure and ground state.", "The crystal lies 13 meV per atom above another structure of this formula, one from OQMD in space group P4/mmm too but with its atoms arranged differently."]}, "run_times": {"this_property": ["r²SCAN single point with electric field gradients (4 atoms, 15,876 k-points): 97 s on 4 vCPUs (Intel Xeon).", "r²SCAN single point with electric field gradients on a coarser k-mesh as a check (4 atoms, 5,832 k-points): 45 s on 4 vCPUs (Intel Xeon).", "r²SCAN single point (4 atoms, 3,328 k-points): 37 s on 4 vCPUs (Intel Xeon).", "Together these used 12 vCPU-minutes."]}}